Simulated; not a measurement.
{"formula": "Ba2SiO4", "space_group": "Pnma", "property": "the gap and the moments in a hybrid functional", "method": {"name": "a hybrid functional, starting from the crystal as relaxed in r²SCAN", "program": "dft", "settings": {"hybrid": "r2SCAN0"}, "run_in": "r²SCAN0", "as_run": ["The DFT code calculated the crystal as relaxed in r²SCAN, with no atom moved, in r²SCAN0, which has 25% exact exchange at every range, with the rest of exchange and correlation from r²SCAN."], "in_general": "Bands and any moments are made self-consistent in the hybrid from the ground state's magnetic order, with atoms held and without spin–orbit coupling. The less a crystal screens, the more exact exchange it needs. In our tests against 125 nonmagnetic solids' measured gaps, HSE06 was mostly nearer where PBE0 gave under 5 eV, which averaged 0.5 too wide. PBE0 was nearer above. Beyond 6.5 eV both fell short. The DFT code gives the levels and the moments, and our own scripts find the band edges among them."}, "notes": ["The DFT code calculated the crystal as relaxed in r²SCAN, with no atom moved, in r²SCAN0, which has 25% exact exchange at every range, with the rest of exchange and correlation from r²SCAN."], "structure": {"cell": {"a": 7.521, "b": 5.802, "c": 10.257}, "sites": [["Ba", "4c", 0.0086, 0.25, 0.1943], ["Ba", "4c", 0.3389, 0.25, 0.9155], ["Si", "4c", 0.272, 0.25, 0.5794], ["O", "4c", 0.194, 0.25, 0.4291], ["O", "4c", 0.4886, 0.25, 0.584], ["O", "8d", 0.1929, 0.0189, 0.6499]], "relaxed_in": "r²SCAN", "starting_structure": "a calculated one from the Materials Project"}, "values": {"band_gap_by_r²SCAN0_in_eV": 7.53}, "notes_on_the_results": {"notes": ["Band gap (r²SCAN0): 7.53 eV, direct, at Γ. r²SCAN's own gap is 5.40 eV, and direct."]}, "run_times": {"this_calculation": ["r²SCAN0 single point with band energies (28 atoms, 18 k-points, bands at 7 k-points): 3.6 min on 16 vCPUs (Intel Xeon)."]}}